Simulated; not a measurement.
{"formula": "InN", "space_group": "P6_3mc", "property": "a dopant's or impurity's charge states, levels and formation energy", "of": {"defect": "interstitial Ni"}, "series": ["Guests between the atoms in InN (P6_3mc)", "Ni between the atoms in different crystals"], "results": {"r²SCAN": {"method": {"name": "r²SCAN supercell at one k-point, searched from several starting structures in PBEsol, corrected for its size, and set against HSE06's band edges, with the energies of the states that are stable or nearly so from a larger supercell of 140 atoms at four k-points", "program": "VASP 6.6.1 for the supercells and the alignment of the band edges, and our DFT code for the host's permittivities, gap in HSE06 and competing phases, with our own scripts for the search, the relaxations and the size correction", "known_error": "As it's run here, against 10 measured levels of interstitials (all in Si or Ge), this method was 0.08 eV off on average, or 7% of the gap (18% at worst), where guessing mid-gap is 27% off. Any that it didn't find in the gap (2) count as at its edge. That passed our mark. For impurities of all sorts it missed our pass mark in Ge, since it lacked over a fifth of the levels and it often mistook the change from one guest to another: 29 levels were 24% of the gap off on average, and mostly too high. The tests of the method as it's run here weren't blind: the calculation, and our rules for which values count, were refined after results on those cases had been seen, though nothing was fitted to them. Formation energies were checked only for 8 interstitial 3d metals in Si, and were 0.43 eV (16%) from measured ones on average, and mostly too low.", "formation_energies": "They are VASP's, all lowered by 0.09 eV, which is our DFT code's difference from it on single points at a charge of +2, each with its own elements. That is because VASP's PAW files here are lighter."}, "values": {"host_band_gap_in_HSE06_eV": 0.68, "stable_charges": [2, 1], "further_charges_may_be_stable": true, "transition_levels": [{"charges": "+2/+1", "above_valence_band_eV": null, "below_conduction_band_eV": null}], "formation_energy_with_fermi_level_at_valence_band_top_eV": {"+2": 0.97, "+1": null}, "formation_energy_with_fermi_level_in_mid_gap_eV": 1.65, "growth_for_these_energies": {"chemical_potentials_from_elements_at_0_K_eV": {"Ni": -0.6}, "in_equilibrium_with": ["elemental In", "solid Ni₃In₇ from the Materials Project"]}, "unpaired_electrons": {"+2": 2}}, "bader_charges": {"method": "Bader's partition of r²SCAN's density in our DFT code, on VASP's structures and spins, in units of e. They are usually much smaller than formal charges.", "by_the_cell's_charge": {"+2": {"guest": 0.7, "nearest_neighbours": [{"element": "N", "count": 3, "mean_charge": -1.49, "in_the_perfect_crystal": -1.56}]}}}, "second_code": {"method": "Our DFT code repeated the stable states in r²SCAN as single points on VASP's structures and spins, with its own PAW files and its own energies of the elements. It then searched each for a lower electronic state, with the spin free and the atoms held. The structures, the band edges, any change in a larger supercell and any hydrogen-like estimate are taken from the first calculation, so those aren't checked.", "formation_energy_from_the_elements_in_mid_gap": {"VASP_eV": 1.14, "dft_eV": 1.04, "difference_as_percent": -8.3}, "search_by_charge": {"+2": "It found no state more than 0.05 eV lower."}}}, "HSE06": {"method": {"name": "HSE06 supercell at one k-point, with the atoms relaxed from where r²SCAN left them after a search in PBEsol, and also from where the other hybrid did, and corrected for its size, with r²SCAN's changes of energy in a larger supercell of 140 atoms at four k-points", "program": "Our DFT code, after the semilocal runs in VASP 6.6.1, with our own scripts for the search, the relaxations and the size correction", "known_error": "As it's run here, against 9 measured levels of interstitials (all in Si or Ge), this method was 0.13 eV off on average, or 12% of the gap (28% at worst), where guessing mid-gap is 26% off. Any that it didn't find in the gap (2) count as at its edge. That missed our pass mark, since it lacked over a fifth of the levels. It gave no value for 1 more. For impurities of all sorts it missed our pass mark in Ge, since it lacked over a fifth of the levels and it often mistook the change from one guest to another: 30 levels were 24% of the gap off on average, and mostly too high. The tests of the method as it's run here weren't blind: the calculation, and our rules for which values count, were refined after results on those cases had been seen, though nothing was fitted to them."}, "values": {"host_band_gap_eV": 0.68, "stable_charges": null, "transition_levels": [{"charges": "+2/+1", "above_valence_band_eV": null, "below_conduction_band_eV": null}, {"charges": "+1/0", "above_valence_band_eV": null, "below_conduction_band_eV": null}]}}, "DD-RSH-CAM": {"method": {"name": "DD-RSH-CAM supercell at one k-point, with the atoms relaxed from where r²SCAN left them after a search in PBEsol, and also from where the other hybrid did, and corrected for its size, with r²SCAN's changes of energy in a larger supercell of 140 atoms at four k-points", "program": "Our DFT code, after the semilocal runs in VASP 6.6.1, with our own scripts for the search, the relaxations and the size correction", "known_error": "As it's run here, against 9 measured levels of interstitials (all in Si or Ge), this method was 0.23 eV off on average, or 20% of the gap (54% at worst), and mostly too high, where guessing mid-gap is 26% off. Any that it didn't find in the gap (2) count as at its edge. That missed our pass mark, since it lacked over a fifth of the levels. It gave no value for 1 more. For impurities of all sorts it missed our pass mark in Ge, since it lacked over a fifth of the levels and it often mistook the change from one guest to another: 30 levels were 23% of the gap off on average, and mostly too high. The tests of the method as it's run here weren't blind: the calculation, and our rules for which values count, were refined after results on those cases had been seen, though nothing was fitted to them."}, "values": {"host_band_gap_eV": 0.68, "stable_charges": null, "transition_levels": [{"charges": "+2/+1", "above_valence_band_eV": null, "below_conduction_band_eV": null}, {"charges": "+1/0", "above_valence_band_eV": null, "below_conduction_band_eV": null}]}}}, "agreement": "This defect has settled charges or levels only in r²SCAN, so no other functional confirms them.", "formation_energy_from_the_elements_in_mid_gap": {"about": "The guest comes from its element at 0 K, and any atom that it replaces returns to its own, so no compound limits their chemical potentials. The Fermi level is in the middle of HSE06's gap, and each method has its own lowest charge there. The elements have r²SCAN's structures and magnetic orders in each method, but for weak moments and moves worth under 0.05 eV, and any change that r²SCAN found in a larger supercell is added in each. Unless it's noted otherwise, the r²SCAN and rev-vdW-DF2 values are VASP's, shifted by our DFT code's difference from it on single points in r²SCAN. The HSE06 value comes from the same code and supercells as its levels, with no dispersion forces. The rev-vdW-DF2 value comes from single points in VASP on r²SCAN's structures and spins, at each charge within 0.5 eV of the lowest in r²SCAN. HSE06's and rev-vdW-DF2's formation energies haven't been checked against measurements.", "r²SCAN": {"program": "VASP, shifted towards our DFT code", "charge": 2, "energy_eV": 1.04}, "HSE06": {"no_value": "It isn't settled in this method."}, "rev-vdW-DF2": {"program": "VASP, shifted towards our DFT code", "charge": 2, "energy_eV": 1.36}, "agreement": {"on_the_sign": "they agree", "spread_eV": 0.32, "spread_as_percent_of_the_mean_size": 27}}, "explaining_quantities": {"about": "These are for the first supercell, and the charges that came out stable, except those whose energy is only an estimate. Each functional relaxes from the last one's structure, and stops once it's predicted to gain under 8 meV more (16 in r²SCAN, after its first step), so distances may be a few hundredths of an Å off its own minimum, or still the last one's. One k-point can split bonds that should be equal, by as much as 6% for a soft centre in a narrow gap, and so a splitting of that size doesn't show a real distortion. A guest's move off its site may be false too. Orbitals are Kohn–Sham ones at the supercell's one k-point, which misses the band edges, and count from that functional's own valence-band top with no correction for the cell's charge, so they aren't transition levels. The nearest atoms needn't all be bonded.", "host_band_edges_on_r²SCAN's_structure_with_the_mean_potentials_aligned": {"r²SCAN": {"valence_band_top_eV": 0.0, "conduction_band_bottom_eV": 0.08}, "HSE06": {"valence_band_top_eV": -0.49, "conduction_band_bottom_eV": 0.19}}, "host_static_permittivity_in_HSE06_principal_values": [12.0, 12.0, 13.5], "r²SCAN": {"moments_and_shares": "within VASP's atomic spheres", "by_charge": {"+2": {"nearest_atoms_Å": {"N": [1.95, 1.95, 1.96], "In": [2.58]}, "largest_move_of_a_host_atom_Å": 0.27, "the_cell's_moment_μB": 2, "moment_on_the_guest_μB": 1.25, "highest_filled_orbital": {"eV": -0.17, "percent_on_the_guest": 2}, "lowest_empty_orbital": {"eV": 0.69, "percent_on_the_guest": 64}}}}, "HSE06": {"moments_and_shares": "Hirshfeld's and Voronoi's, in our DFT code", "by_charge": {"+2": {"is_settled": false, "nearest_atoms_Å": {"N": [1.97, 1.97, 1.97], "In": [2.61]}, "largest_move_of_a_host_atom_Å": 0.25, "the_cell's_moment_μB": 2, "moment_on_the_guest_μB": 1.46, "highest_filled_orbital": {"eV": -0.24, "percent_on_the_guest": 0}, "lowest_empty_orbital": {"eV": 1.75, "percent_on_the_guest": 17}}}}, "DD-RSH-CAM": {"moments_and_shares": "Hirshfeld's and Voronoi's, in our DFT code", "by_charge": {"+2": {"is_settled": false, "nearest_atoms_Å": {"N": [2.05, 2.06, 2.06], "In": [2.66]}, "largest_move_of_a_host_atom_Å": 0.21, "the_cell's_moment_μB": 2, "moment_on_the_guest_μB": 1.76, "highest_filled_orbital": {"eV": -0.27, "percent_on_the_guest": 0}, "lowest_empty_orbital": {"eV": 2.02, "percent_on_the_guest": 2}}}}}, "structure": {"host": {"relaxed_in": "r²SCAN", "relaxed_by": "our DFT code", "cell": {"a": 3.547, "c": 5.722}, "sites": [["In", "2b", "1/3", "2/3", 0], ["N", "2b", "1/3", "2/3", 0.3794]], "starting_structure": "a measured one from the Crystallography Open Database"}, "defect_in_r²SCAN": {"supercell_vectors_Å": [[10.642, 0.0, 0.0], [5.321, 9.217, 0.0], [0.0, 0.0, 11.444]], "the_16_nearest_atoms_from_the_guest_by_charge_Å": {"+2": [["N", 0.01, 1.92, 0.37], ["N", 1.67, -0.95, 0.37], ["N", -1.67, -0.96, 0.37], ["In", 0.01, -2.25, 1.26], ["In", -1.95, 1.13, 1.27], ["In", 1.95, 1.13, 1.26], ["In", -1.79, -1.03, -1.89], ["In", 0.01, 2.08, -1.89], ["In", 1.81, -1.03, -1.89], ["N", 0.01, -2.05, -2.48], ["N", -1.77, 1.04, -2.49], ["N", 1.8, 1.04, -2.49], ["N", 0.01, -2.06, 3.36], ["N", -1.78, 1.04, 3.36], ["N", 1.8, 1.04, 3.36], ["N", 0.01, -4.14, 0.38]]}}}, "notes": {"on all the methods": ["Charges from +4 to 0 were calculated, in a supercell of 72 atoms whose images lie 10.6 Å apart. There, at one mean-value k-point, away from Γ, VASP relaxed 55 defect structures with PBEsol, and then, with r²SCAN, the best at each charge that the defect held. A relaxation stops, often at its first step in the second functional, once it is predicted to gain under 4 meV more in the first or 8 meV in the second (16 after its first step), and that gain is counted. One that runs out of steps may have up to 50 meV left. The size correction (after Kumagai and Oba) uses a static permittivity of 12.0 to 13.5 by axis, from our DFT code's perturbation theory with HSE06. That permittivity may not be converged. Of the structures in PBEsol, 24 began from random places, at charges of +2 and +1. Where PBEsol left other forms near the best there, the lowest few were relaxed in r²SCAN too. Last, four in PBEsol began from the best structure of a nearby charge. That stage found no clearly lower state that is counted.", "Only its likeliest places and some random ones were calculated, so a lower one may have been missed.", "A guest that takes a host atom's site, and leaves that atom between the others, can count as this defect too, but the search often misses such forms. The values aren't compared with those of the two as separate defects, which may cost less.", "Only the nearest neighbours are listed, so longer bonds may be left out.", "Every value leaves out spin–orbit coupling.", "The host was relaxed with its symmetry kept. On a coarser k-mesh that both codes took, VASP's gap with the supercell's PAW files differs from our DFT code's in HSE06 by −0.010 eV (−1.4%), and in DD-RSH-CAM by +0.002 eV (+0.3%).", "DD-RSH-CAM's share of exact exchange comes from the electronic permittivity in HSE06, since r²SCAN nearly closes the gap, and wasn't made self-consistent. Fitted to the screening in the random-phase approximation on r²SCAN's bands, its inverse range is 1.35 Å⁻¹.", "The search can still miss a lower structure. In 91 settled defects of a random sample, twelve further random starting structures at each charge that they held lowered the least energy at some Fermi level by over 0.1 eV in 11, in r²SCAN's first supercell. The median of those falls was 0.4 eV (17% of the gap), and the largest 1.9 eV. Counting unstable charges too, 27 of 424 states fell by over 0.1 eV. This record's values include no such further random structures.", "To scale any error here, 0.1 eV is 15% of this crystal's gap in HSE06. The tests and other runs of ours that the methods' notes cite mostly used earlier builds of the programs."], "on r²SCAN": ["Aligned by the mean electrostatic potential, HSE06's valence-band top lies 0.49 eV below r²SCAN's, and its conduction-band bottom 0.11 eV above r²SCAN's, whose gap is 0.08 eV with the supercell's settings. Unless it is said below, a deep level stays put while those edges move, so its depth changes by that edge's shift.", "With r²SCAN, VASP also relaxed the states that are stable or nearly so in a larger supercell, of 140 atoms whose images lie 13.6 Å apart, and corrected them likewise. That changed their energies by −0.14 eV at +2 and −0.01 eV at +1. In that cell they and the perfect crystal were last relaxed with four k-points in place of one, which by itself changed their energies by up to 0.01 eV. The results include those changes, while the structures are the first cell's. Any other charge takes the change of the nearest one that was repeated. Counting from the valence-band top, the first cell alone gave (+2/+1) at 0.67 eV; (+1/0) not settled. A still larger cell might move the formation energy by up to as much again, either way.", "The level (+2/+1) isn't given: a further electron may well be held like the one before it, but this method can't show how deeply. It isn't known whether the defect can turn negative.", "At a charge of +2, with two unpaired electrons and 69% of the atoms' spin on one Ni, it has 3 N at 1.95 Å.", "By these energies the crystal can't form from N₂ at 1000 K and 1 bar (−1.03 eV for N), so the growth that needs the least of that gas is taken, whether or not it is the best. From its element at 0 K, whatever else that would form, it costs 0.60 eV less.", "Where Ni has a partly filled d or f shell, its levels are less sure, since r²SCAN misplaces such a shell.", "These further numbers aren't settled. By r²SCAN's own states, at +4, +2, +1 and 0, (+2/+1) lies 0.12 eV inside the conduction band, and (+1/0) lies 0.99 eV inside the conduction band.", "Whether a charge more negative than +1 is stable isn't known, since that turns on an energy that this method can't give.", "These numbers aren't settled, and are only for information. With the Fermi level at the valence-band top, the formation energy came out at 1.63 eV or less at a charge of +1 and 2.30 eV or less at 0. A bound isn't a run's energy, but that of the next charge with a weakly bound carrier added.", "With the Fermi level at the valence-band top, the formation energy is 2.96 eV at a charge of +4. By these runs that charge is never stable, and in a larger cell the defect may not keep it.", "The chemical potentials rest on energies at 0 K in r²SCAN, by our DFT code, of the elements, the host and any competing phases, each relaxed within its symmetry and searched for lower magnetic states in small cells. Those phases were picked from lists of known and predicted crystals by earlier calculations and learned potentials' estimates, so one may have been missed. Unmeasured cells that seem to be only the host with a little of the guest weren't counted.", "The potentials depend on a compound of which our lists have no measured structure. If it isn't really so stable, the defect would usually cost less."], "on HSE06": ["Our DFT code then relaxed the perfect cell and six of the defect's structures in HSE06, on the same lattice. The perfect cell's atoms hardly moved. The valence-band top and the gap of 0.68 eV are HSE06's by our DFT code for the crystal's own cell, whose atoms were relaxed likewise, but on a k-mesh and with its symmetry kept. That hardly changed the gap.", "At each structure's end our DFT code searched for a lower electronic state, with the net spin free. The atoms were held in that search, so it can miss a state that is lower only once they have moved. For the states that count it found none more than 0.03 eV lower.", "At a charge of +2 the defect was also relaxed from the structure and spin that it has in DD-RSH-CAM, which gave no clearly lower state that it holds tightly.", "With r²SCAN, VASP also relaxed the states that are stable or nearly so in a larger supercell, of 140 atoms whose images lie 13.6 Å apart, and corrected them likewise. That changed their energies by −0.14 eV at +2 and −0.01 eV at +1. In that cell they and the perfect crystal were last relaxed with four k-points in place of one, which by itself changed their energies by up to 0.01 eV. HSE06 wasn't run in that cell, and its energies at those charges are given the same changes. Any other charge takes the change of the nearest one that was repeated.", "As the Fermi level rises through the gap, the defect's charge seems to go from +2 to +1, then 0. (+2/+1) isn't settled: at a charge of +1, a further electron may well be held like the one before it, but this method can't show by how much. (+1/0) isn't settled: at a charge of +1, a further electron may well be held like the one before it, but this method can't show by how much. It isn't known whether the defect can turn negative.", "Counting from the valence-band top, the study from r²SCAN's energies, in the same gap, has (+2/+1) not settled; (+1/0) not settled. Not all of that study's levels are settled.", "At a charge of +2, with two unpaired electrons and 73% of the atoms' spin on one Ni, it has 3 N at 1.97 Å.", "In HSE06 some of the charge is in a band at a charge of +4, so that state is left out.", "The defect's own relaxation in HSE06 gained 0.04 eV at +2, 0.02 eV at +1 and 0.05 eV at 0.", "Where Ni has a partly filled d or f shell, its levels are less sure, since its starting structures and spins come from semilocal functionals, and a hybrid too can misplace such a shell.", "These further numbers aren't settled. By HSE06's own states, at +4, +2, +1 and 0, (+2/+1) lies 0.07 eV inside the conduction band, and (+1/0) lies 1.33 eV inside the conduction band."], "on DD-RSH-CAM": ["Our DFT code then relaxed the perfect cell and six of the defect's structures in DD-RSH-CAM, on the same lattice. The perfect cell's atoms hardly moved. The valence-band top and the gap of 0.68 eV are DD-RSH-CAM's by our DFT code for the crystal's own cell, whose atoms were relaxed likewise, but on a k-mesh and with its symmetry kept. That hardly changed the gap. DD-RSH-CAM's share of exact exchange falls from 100% at short range to 14% at long range, which is the inverse of the crystal's electronic permittivity, and is half way between at 0.4 Å.", "At each structure's end our DFT code searched for a lower electronic state, with the net spin free. The atoms were held in that search, so it can miss a state that is lower only once they have moved. At a charge of 0 it found a state 0.65 eV lower, with a net moment of 2.0 μB, which isn't counted, since a carrier is in a band or a wide orbital there, which gains too much by exchange with itself in so small a cell.", "At a charge of +2 the defect was also relaxed from the structure and spin that it has in HSE06, which gave no clearly lower state that it holds tightly.", "With r²SCAN, VASP also relaxed the states that are stable or nearly so in a larger supercell, of 140 atoms whose images lie 13.6 Å apart, and corrected them likewise. That changed their energies by −0.14 eV at +2 and −0.01 eV at +1. In that cell they and the perfect crystal were last relaxed with four k-points in place of one, which by itself changed their energies by up to 0.01 eV. DD-RSH-CAM wasn't run in that cell, and its energies at those charges are given the same changes. Any other charge takes the change of the nearest one that was repeated.", "As the Fermi level rises through the gap, the defect's charge seems to go from +2 to +1, then 0. (+2/+1) isn't settled: at a charge of +1, a further electron may well be held like the one before it, but this method can't show by how much. (+1/0) isn't settled: at a charge of +1, a further electron may well be held like the one before it, but this method can't show by how much. It isn't known whether the defect can turn negative.", "Counting from the valence-band top, the study from r²SCAN's energies, in HSE06's gap of 0.7 eV, has (+2/+1) not settled; (+1/0) not settled. Not all of that study's levels are settled.", "At a charge of +2, with two unpaired electrons and 88% of the atoms' spin on one Ni, it has 3 N at 2.06 Å.", "In DD-RSH-CAM some of the charge is in a band at a charge of +4, so that state is left out.", "The defect's own relaxation in DD-RSH-CAM gained 0.24 eV at +2, 0.07 eV at +1 and 0.17 eV at 0.", "Where Ni has a partly filled d or f shell, its levels are less sure, since its starting structures and spins come from semilocal functionals, and a hybrid too can misplace such a shell.", "These further numbers aren't settled. By DD-RSH-CAM's own states, at +4, +2, +1 and 0, (+2/+1) lies 1.11 eV inside the conduction band, and (+1/0) lies 2.43 eV inside the conduction band. A level so far inside a band says little of the defect, since one of its two states is then far from the lowest at its charge."]}, "run_times": ["HSE06 single point, with a search for lower states, in our DFT code (72 atoms): 301 s on 8 vCPUs (AMD EPYC).", "HSE06 relaxation, with a search for lower states, in our DFT code, 7 runs (72 to 73 atoms): 306 to 4,992 s each on 8 vCPUs (AMD EPYC, Intel Xeon).", "HSE06 band edges of the host in our DFT code (4 atoms): 7 s on 16 vCPUs (AMD EPYC).", "HSE06 relaxation of the host's own cell in our DFT code (4 atoms): 11 s on 8 vCPUs (AMD EPYC).", "DD-RSH-CAM single point, with a search for lower states, in our DFT code (72 atoms): 409 s on 8 vCPUs (AMD EPYC).", "DD-RSH-CAM relaxation, with a search for lower states, in our DFT code, 7 runs (72 to 73 atoms): 298 to 27,871 s each on 8 vCPUs (AMD EPYC, Intel Xeon).", "DD-RSH-CAM band edges of the host in our DFT code, 2 runs (4 atoms): 10 to 19 s each on 16 vCPUs (AMD EPYC, Intel Xeon).", "DD-RSH-CAM relaxation of the host's own cell in our DFT code (4 atoms): 12 s on 8 vCPUs (AMD EPYC).", "HSE06 single point of a reference in our DFT code (1 atoms): 205 s on 8 vCPUs (Intel Xeon).", "r²SCAN single point, with a search for lower states, in our DFT code, 2 runs (72 to 73 atoms): 78 to 135 s each on 8 vCPUs (AMD EPYC, Intel Xeon).", "r²SCAN single point of a reference in our DFT code (1 atoms): 12 s on 8 vCPUs (Intel Xeon)."]}